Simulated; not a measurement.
{"formula": "BiSe2", "space_group": "C2/m", "property": "electric field gradients and quadrupole couplings", "method": {"name": "r²SCAN+rVV10", "program": "dft", "known_error": "In our tests on 74 crystals, 83 quadrupole couplings of various elements lay typically 10% from the measured ones, and within 25% four times in five, though small ones can be far off."}, "notes": ["The gradients are for atoms at rest. Vzz is the tensor's principal value of largest size. A coupling is the size of eQVzz/h, for the isotope's tabulated quadrupole moment Q (Stone, IAEA, INDC(NDS)-0833, 2021, and for Bi arXiv:2503.19488). A site's number counts its element's sites in the structure's order. The gradients are calculated with harder PAW data than usual, which can change the gradients at elements other than Bi by about a tenth.", "Spin–orbit coupling is left out, which can move the gradients at and beside Bi. In our tests it moved some heavy elements' by next to nothing, and Bi's in Bi₂Se₃ by over half.", "The remaining notes are on the crystal's structure and ground state.", "A crystal with this formula and space group has been made, but this one began from another, predicted structure, and needn't have the same arrangement of atoms.", "The ground state's two gaps alone don't show whether spin–orbit coupling has inverted the bands.", "Without spin–orbit coupling, the gap in r²SCAN+rVV10 of a compound of Pb, Bi or Po can be far wider than the real one, as it is in PbTe and Bi₂Te₃.", "With spin–orbit coupling a gap in r²SCAN+rVV10 is usually too narrow, unless the bands are inverted, so it needn't be nearer the real one than the gap without."], "caution": "The crystal's structure or ground state is in some doubt; see the notes after the results.", "structure": {"cell": {"a": 10.944, "b": 4.174, "c": 9.276, "beta": 127.7}, "sites": [["Bi", "4i", 0.0419, 0, 0.3251], ["Se", "4i", 0.3126, 0, 0.3795], ["Se", "4i", 0.4181, 0, 0.0426]], "relaxed_in": "r²SCAN+rVV10", "starting_structure": "a calculated one from the Alexandria database"}, "values": {"sites": {"Bi": {"Vzz_1e21_V_per_m2": -31.1, "asymmetry": 0.05, "Vzz_axis": "along a (towards a neighbouring Se)", "isotope": "209Bi", "quadrupole_coupling_size_MHz": 317, "highest_NQR_line_MHz": 52.8}, "Se1": {"Vzz_1e21_V_per_m2": 19.4, "asymmetry": 0.06}, "Se2": {"Vzz_1e21_V_per_m2": 45.9, "asymmetry": 0.07}}}, "ground_state": {"method": "r²SCAN+rVV10", "program": "dft", "energy_above_hull_meV_per_atom": 41, "magnetic_order": "none"}, "notes_on_the_results": {"notes": ["By Löwdin's projections, Bi's p orbital along the axis of Vzz holds 0.83 electrons, and the two across it 0.77 each on average. These counts move charge from anions to cations, so they compare only between sites with like neighbours, and to about 0.03 electron. In our tests an imbalance of under 0.2 electron followed the gradient poorly.", "The remaining notes are on the crystal's structure and ground state.", "Another structure of this formula, one from the Materials Project in space group C2/m too but with its atoms arranged differently, lies 26 meV per atom below the crystal."]}, "run_times": {"this_property": ["r²SCAN+rVV10 single point with electric field gradients (6 atoms, 240 k-points, 800 eV cutoff): 59 s on 4 vCPUs (AMD EPYC).", "r²SCAN+rVV10 single point (6 atoms, 240 k-points): 16 s on 4 vCPUs (AMD EPYC).", "Together these used 5.0 vCPU-minutes."]}}